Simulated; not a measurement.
{"film": "amorphous In–Ga–Zn oxide (In:Ga:Zn = 5:1:6)", "defect": "one added H", "series": "Added H atoms in amorphous In–Ga–Zn oxide (In:Ga:Zn = 5:1:6), from site to site", "method": "Plane-wave PAW DFT in our DFT code, at the one k-point (¼, ¼, ¼) and at the film's own fixed lattice. r²SCAN found the structures, with the middle of a smooth cutoff at 330 eV in the searches and then at 540 eV. HSE06, DD-PBE0 and HISS are single points at those structures, at 510 eV. DD-PBE0 has 1/ε∞ = 0.256 of exact exchange, by the film's calculated ε∞, and HISS is a double range-separated hybrid. An even number of electrons was relaxed without spin, and then tested for a lower magnetic state in r²SCAN, but in the hybrids only at saddles with a narrow gap. \"HSE06, relaxed\" is no single point, but has each structure converged again in HSE06. At each charge DFT relaxed starting structures about the site, and for a full shell that stayed there a learned potential proposed more. The lowest form at the site was taken, which needn't be the lowest in the cell. Where hops were searched, it then settled, step by step, into any lower minimum that it reaches with its electrons kept, either over less than 0.2 eV or, if that minimum is no hop away, by a way no higher than its lowest hop. Values are for the settled form unless they say otherwise. H was searched throughout one sphere, of radius 3.5 Å about an O, so its forms lie at different places. At +1 it's a hydroxyl. At −1 it was searched as H⁻ on metal, and separately as a hydroxyl beside two electrons that metals trap within 4.2 Å of the H, and a level takes the lower of those in each method unless it says otherwise. That second search mostly began by drawing two metals together as the O between them made way. It had no learned potential, hops or settling, so how fast its form arises is unknown, and charge 0 wasn't started from it. A formation energy has the Fermi level at the conduction edge, counts O from ½O₂ and H from ½H₂ at rest, and has Kumagai and Oba's correction for a charge's images. A level (q/q′) is the Fermi level at which those charges tie. Levels are counted from the same method's conduction edge in the perfect cell, with its atoms at rest, so a negative one is in the gap and a positive one in the band. That edge is at Γ, from a 2×2×2 mesh. Electrons that spread over more than a quarter of the atoms are the band's, and give no value. Atoms' shares and charges, lengths and harmonic wavenumbers are r²SCAN's. A free energy adds the ideal gas and three modes for each atom that comes or goes, and no other change in the film's vibrations or edges. To see whether the glass itself had relaxed, each full shell's form was undone, with any missing O put back in the best of up to 25 holes. A form one hop away wasn't, and may include such a gain. It's the end of one of the lowest few hops, and others may end lower. In, Ga and Zn count as bonded to O within 2.65, 2.35 and 2.5 Å, and to H within 2.45, 2.2 and 2.25. A bond to O is broken or made if it passes that by 0.15 Å on both sides. Coordinates are in Å from the O, the vacant site, the H or the middle of two H.", "film's_making": "The film is modelled by 7 cubic, periodic and stoichiometric cells of 162 atoms, with no surface and no hydrogen of their own. A learned potential cooled each from a melt, at 10 K/ps from 1,900 to 700 K, at no pressure. 1 more of this film's cells was dropped for beginning to crystallise. r²SCAN relaxed the cells to zero pressure, though a cube keeps a shear stress of about 1 GPa, and aged them: it put a vacancy (neutral, and +2) or a proton at each O, or a hydride beside each metal atom, relaxed, undid that and relaxed again, and kept any form that was over 0.04 eV lower with no O–O or metal–metal bond. A wider search can still find lower ones. A sputtered or ALD film isn't made so, and its structure may differ.", "known_errors": "At 34 sites r²SCAN's search was repeated with twice the effort and another seed. Of their 60 forms, 49 kept their energy within 0.05 eV. Seven came out lower, by up to 0.4 eV (about 30% of r²SCAN's gap), and four higher, by up to 0.75. Forms in five compositions were relaxed again in cells eight times as large, in r²SCAN at the lower cutoff and with no new search. Some bare vacancies then gave their electrons to the band, and fell by 0.4 to 1.5 eV (30% of r²SCAN's gap or more), so the small cell can hold forms that a film wouldn't. They were all three neutral ones whose filled level lay within 0.3 eV of the conduction edge, three of 13 from there to 0.7, and seven of nine at +1 within 0.6, but none of 13 deeper forms. With electrons kept at the defect, 39 levels moved by 0.05 eV (root mean square; 4% of that gap), and 81 formation energies by 0.06, but 20 others, in which more than five atoms move over 0.5 Å, by 0.18 (15%). At the same structures, 16 r²SCAN levels differed in VASP by 0.04 eV, and 40 formation energies by 0.07 (root mean squares; 3 and 5% of the gap). From each method's conduction edge, 29 levels lay on average 0.57 eV higher in r²SCAN than in the RPA with G₀W₀'s edge, and 0.40 higher in HSE06 (19 and 14% of G₀W₀'s gap). DD-PBE0's and HISS's differed from the RPA's by 2 and 5% of it (root mean squares), though their gaps are 17% wider. Those tests were made before the hydroxyl was searched at −1. With about twice the starts its energy stayed within 0.05 eV at 17 of 24 sites, fell at six, by up to 0.3 eV (about 25% of r²SCAN's gap), and rose at one, by 0.4. A site then also starts from the whole cell's other minima, which lowered about one in eight, by a median of 0.3 eV and up to 1.2. Others may be missed by as much. In cells eight times as large, 20 forms with two electrons trapped beside one H were relaxed again too. Five of the nine whose filled level lay over r²SCAN's conduction edge or within 0.3 eV of it gave them to the band, but none of 11 deeper ones. With their electrons kept, their levels moved by 0.05 eV (root mean square; 3% of r²SCAN's gap). With the hydroxyl, 13 r²SCAN levels differed in VASP by 0.02 eV (2% of the gap), and 11 lay on average 0.57 eV over the RPA's, HSE06's 0.36 over, DD-PBE0's 0.04 under and HISS's 0.06 over (19, 12, 1 and 2% of G₀W₀'s gap). The correction for images puts its whole charge at the H, which by a model of two point charges lowers its level by about 0.02 eV.", "lab_check": "We found no measured thermodynamic level or formation energy of this defect in an amorphous film, so those and their trends with composition are unchecked. r²SCAN and HSE06 make H a shallow donor in crystalline ZnO, In₂O₃ and β-Ga₂O₃, as H or muonium is observed to be, while DD-PBE0 and HISS put its (+1/−1) level 0.3 eV under β-Ga₂O₃'s conduction edge. In dense amorphous InGaZnO₄ each method makes the lowest H⁺ stabler than the lowest H⁻ up to the conduction edge, in all eight cells, and in HSE06 no neutral atom was stable at any of 58 sites, as measured carriers and muons imply. A hydroxyl beside two trapped electrons, which was searched after that check, is stabler than the cell's lowest H⁺ at the edge in one of them in DD-PBE0 and HISS, and in none in r²SCAN or HSE06. With no bar set, H⁻'s filled level there (at the 50 or so sites where it stood out from the valence band) was on average 27% shallower in HSE06 than a measured state that grows with H but may be OH's, and 3 to 6% deeper in HISS and DD-PBE0. Five of hydrogen's harmonic wavenumbers in crystalline ZnO and In₂O₃ were 5.3% from measured ones in r²SCAN (root mean square, with the stretches' anharmonicity taken out), which just misses our bar of 5%. HSE06's gap of amorphous InGaZnO₄ is 21% under measured ones, and DD-PBE0's and HISS's are 8 to 9% over.", "cell": {"atoms": "In30 Ga6 Zn36 O90", "side_Å": 12.73, "film's_density_g/cm³": 6.14}, "site": "cell 7, site 101, an O that was chosen at random, apart from its cell's others", "cell's_gap_eV": {"r²SCAN": 1.12, "HSE06": 2.21, "DD-PBE0": 2.95, "HISS": 3.11, "HSE06, relaxed": 2.25}, "calculated_static_permittivity_in_the_correction": 13.6, "charges": [{"charge": "+1", "starting_structures": "55, of which 11 went to another place or bonding", "hydrogen_is": "a hydroxyl", "hydrogen": [{"nearest_O_Å": 0.996, "next_O_Å": 1.68, "between_those_O_Å": 2.67, "nearest_O's_metals": "In at 2.24 Å (6 O), In at 2.28 Å (6 O), In at 2.34 Å (6 O)", "Bader_charge_e": 0.6}], "from_the_chosen_site_Å": 1.79, "film's_change": {"furthest_move": "O by 0.67 Å", "move_over_0.5_Å": "1 O", "bonds_broken": "2 Zn–O", "bonds_made": "1 In–O and 1 Zn–O"}, "atoms_within_3.5_Å_xyz": "H 0.00 0.00 0.00; O 0.31 -0.21 0.92; O -0.47 0.43 -1.55; Zn 0.13 -2.18 -1.03; In 1.00 1.93 1.33; In -2.35 -0.18 -0.99; In 2.49 -0.68 0.86; O 2.03 -1.53 -1.07; O -2.64 0.25 0.99; O 2.57 1.18 -0.22; In -1.24 -0.32 2.67; O -1.84 -2.19 -0.85; Zn 0.25 2.32 -2.00; Zn 2.38 0.28 -2.00; O 0.44 3.16 -0.24; O -0.75 1.80 2.57", "H's_wavenumbers_cm⁻¹": [3077, 1079, 1034], "formation_energy_eV": {"r²SCAN": -1.08, "HSE06": -0.94, "DD-PBE0": -0.62, "HISS": -0.65}, "of_which_the_images'_correction_in_r²SCAN_eV": 0.11, "to_add_for_a_free_energy_eV": {"for its H, against 0.05 bar of H₂": {"100 °C": 0.44}}}, {"charge": "0", "searched_without": "any start from the hydroxyl beside trapped electrons, which with one electron may be a form too, and the lowest", "starting_structures": "2, of which 1 trapped their charge elsewhere in the film and 1 gave electrons to the conduction band", "no_form": "r²SCAN found none here, and the hybrids weren't tried."}, {"charge": "−1", "searched_as": "H⁻ on metal", "starting_structures": "45, of which 8 went to another place or bonding and 17 gave electrons to the conduction band", "hydrogen_is": "H on metal", "hydrogen": [{"nearest_O_Å": 2.351, "its_metals": "Zn at 1.56 Å (3 O), In at 2.03 Å (5 O)", "Bader_charge_e": -0.41}], "from_the_chosen_site_Å": 2.9, "film's_change": {"furthest_move": "O by 1.69 Å", "move_over_0.5_Å": "1 O and 1 In", "bonds_broken": "1 In–O and 2 Zn–O", "bonds_made": "1 In–O and 1 Ga–O"}, "atoms_within_3.5_Å_xyz": "H 0.00 0.00 0.00; Zn 0.49 -0.62 1.34; In -1.55 -1.14 -0.63; Zn -0.08 1.95 -1.31; O -1.41 0.67 -1.75; O -2.32 -0.28 1.15; Zn -1.88 1.60 0.87; O 2.38 -0.94 0.76; O 1.89 1.39 -1.48; O 0.13 -2.71 -1.13; O -0.43 3.05 0.37; O 0.62 0.29 3.03; Zn 2.00 -2.51 -0.36; O 0.12 -2.42 2.15; In 3.34 0.92 0.05", "H's_wavenumbers_cm⁻¹": [1815, 928, 470], "highest_filled_Kohn–Sham_level_with_over_8%_on_H,_where_near_or_over_the_valence_edge_eV": {"HSE06": -1.91, "DD-PBE0": -2.66, "HISS": -2.79, "HSE06, relaxed": -1.96}, "formation_energy_eV": {"r²SCAN": 1.42, "HSE06": 1.37, "DD-PBE0": 1.04, "HISS": 1.05, "HSE06, relaxed": 1.34}, "of_which_the_images'_correction_in_r²SCAN_eV": 0.11, "a_lower_form_one_hop_away": {"hop": "from H on metal to a hydroxyl", "barrier_in_r²SCAN_eV": 1.04, "formation_energy_eV": {"r²SCAN": 1.29, "HSE06": 1.19, "DD-PBE0": 0.89, "HISS": 1.04, "HSE06, relaxed": 1.14}}, "to_add_for_a_free_energy_eV": {"for its H, against 0.05 bar of H₂": {"100 °C": 0.31}}}, {"charge": "−1", "searched_as": "a hydroxyl beside two trapped electrons", "starting_structures": "96, of which 66 gave electrons to the conduction band, 10 trapped their charge elsewhere in the film and 10 went to another place or bonding", "hydrogen_is": "a hydroxyl", "hydrogen": [{"nearest_O_Å": 0.991, "next_O_Å": 1.8, "between_those_O_Å": 2.73, "nearest_O's_metals": "Zn at 1.96 Å (4 O), Ga at 2.15 Å (5 O), In at 2.31 Å (5 O)", "Bader_charge_e": 0.6}], "trapped_electrons": {"of_the_highest_filled_level": "Zn with 3 O has 16% (and gains 0.44 e), In with 5 O has 11% (and gains 0.33 e)", "closest_of_those_metals": "Zn–In at 2.62 Å, against 3.18 in the perfect film"}, "from_the_chosen_site_Å": 3.16, "film's_change": {"furthest_move": "O by 1.71 Å", "move_over_0.5_Å": "1 O and 1 In", "bonds_broken": "1 In–O and 2 Zn–O", "bonds_made": "1 In–O and 1 Ga–O"}, "atoms_within_3.5_Å_xyz": "H 0.00 0.00 0.00; O 0.93 -0.13 -0.30; O -1.77 -0.36 0.04; Ga -1.78 0.83 -1.34; In 1.06 -2.14 0.83; Ga 0.61 -1.16 -2.17; Zn 0.57 0.72 2.41; Zn 2.36 1.12 0.22; O -0.05 -2.50 -0.98; O -0.73 0.02 -2.63; O 0.10 -1.15 2.52; O -1.14 1.61 2.09; O -1.08 2.50 -0.99; Zn -2.63 0.50 1.52; In -2.22 -2.43 -0.66; Zn -1.08 3.14 0.99; O 2.00 2.15 1.88", "H's_wavenumbers_cm⁻¹": [3221, 1059, 953], "trapped_electrons'_Kohn–Sham_level_eV": {"r²SCAN": 0.37, "HSE06": 0.09, "DD-PBE0": -0.52, "HISS": -0.09, "HSE06, relaxed": -0.25}, "formation_energy_eV": {"r²SCAN": 1.0, "HSE06": 1.01, "DD-PBE0": 0.74, "HISS": 1.05, "HSE06, relaxed": 0.93}, "of_which_the_images'_correction_in_r²SCAN_eV": 0.07, "to_add_for_a_free_energy_eV": {"for its H, against 0.05 bar of H₂": {"100 °C": 0.44}}, "relaxed_at_+1,_in_r²SCAN_at_the_lower_cutoff": {"over_the_form_given_at_+1_eV": 0.9, "film's_furthest_atom_from_its_first_place_Å": 1.5}}], "level_(+1/−1)_from_the_conduction_edge_eV": {"r²SCAN": 1.04, "HSE06": 0.97, "DD-PBE0": 0.68, "HISS": 0.85}, "that_level_with_each_form_at_−1_eV": {"searched as H⁻ on metal": {"r²SCAN": 1.25, "HSE06": 1.15, "DD-PBE0": 0.83, "HISS": 0.85}, "searched as a hydroxyl beside two trapped electrons": {"r²SCAN": 1.04, "HSE06": 0.97, "DD-PBE0": 0.68, "HISS": 0.85}}, "that_level_with_the_lower_forms_one_hop_away_eV": {"r²SCAN": 1.04, "HSE06": 0.97, "DD-PBE0": 0.68, "HISS": 0.85}, "stable_charge_at_the_conduction_edge,_before_any_hop": {"r²SCAN": "+1", "HSE06": "+1", "DD-PBE0": "+1", "HISS": "+1"}, "those_methods_agree_on_it": true, "notes": ["At charge +1, relaxing in HSE06 led to another structure, with a move of 0.6 Å, so that has no value.", "In the first form at −1, the film doesn't go back once the defect is undone, but in r²SCAN stays 0.89 eV over where it began.", "In the second form at −1, in r²SCAN, HSE06, HISS and relaxed HSE06, the highest filled level lies over the conduction edge or within 0.3 eV of it, so in a larger cell the band may take its electrons.", "In the second form at −1, the film doesn't go back once the defect is undone, but in r²SCAN stays 0.89 eV over where it began."], "note_on_the_runs": "A run of rough relaxations has up to four, with the time of all and the steps of the longest.", "run_times": ["rough r²SCAN relaxations of a search, in our DFT code, 31 runs (162 to 163 atoms): 50 to 487 s each on 8 vCPUs (AMD EPYC).", "relaxations with a learned potential, and not DFT, 2 runs (163 atoms): 6 to 7 s each on one shared H100.", "r²SCAN relaxation and single point, in our DFT code, 5 runs (162 to 163 atoms): 206 to 452 s each on 8 vCPUs (AMD EPYC, Intel Xeon).", "single points in HSE06, DD-PBE0, HISS, with the search for lower states, in our DFT code, 3 runs (162 to 163 atoms): 44 to 70 s each on one H200.", "HSE06 relaxation and single point, in our DFT code, 3 runs (162 to 163 atoms): 22 to 24 s each on one H200.", "r²SCAN force constants by finite differences, in our DFT code, 3 runs (163 atoms): 227 to 525 s each on 8 vCPUs (AMD EPYC).", "the molecule H₂ in each method, in our DFT code (2 atoms): 73 s on one H200.", "rough r²SCAN relaxations of a search, in our DFT code, 26 runs (162 to 163 atoms): 106 to 1,525 s each on 4 vCPUs (AMD EPYC, Intel Xeon).", "single points in HSE06, DD-PBE0, HISS, with the search for lower states, in our DFT code (163 atoms): 53 s on one H100.", "HSE06 relaxation and single point, in our DFT code (163 atoms): 44 s on one H100.", "r²SCAN relaxation and single point, in our DFT code (162 atoms): 15 s on one H200.", "single points in r²SCAN, HSE06, DD-PBE0, HISS, with the search for lower states, in our DFT code (162 atoms): 116 s on one H200.", "single points in HSE06, with the search for lower states, in our DFT code (162 atoms): 35 s on one H200."]}